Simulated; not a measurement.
{"material": "amorphous La₀.₇B₀.₃O₁.₅ on GaN", "family": "amorphous insulators on GaN and silicon carbide", "design": {"channel": "GaN", "host": "La", "guest": "B", "share": 0.3, "nitrogen": 0}, "what": "one cell of amorphous La₀.₇B₀.₃O₁.₅", "formula": "La28B12O60", "method": "Quenched from the melt with the learned potential PET-MAD, which also gave the vibrations, and relaxed with its cell in r²SCAN (our DFT code). The gap with vibrations is from one snapshot, so its difference from the gap at rest is noisy. A gap is at Γ. It passes over one filled level for every 20 anions, and up to as many empty ones that are spread over fewer than ten atoms. The optical permittivity is from r²SCAN in VASP.", "check_against_measurements": {"summary": "Barriers for holes were compared with 18 photoemission values from three groups, mostly of simple oxides on GaN. A change of insulator within one group's values was 0.63 eV off, against 1.03 eV for predicting no change, but among the metal oxides alone it was hardly better than predicting no change. Barriers for electrons failed the same check (1.6 eV off, no better than no change), and oxynitrides, the interface's own dipole and the other properties are unchecked.", "properties": {"barrier for holes": {"bar": "missed, with an error in a change of 0.63 eV, where 0.5 was allowed and predicting no change gives 1.03", "least_change_taken_as_resolved": "0.65 eV"}}, "failed": {"barrier for electrons": "an error in a change of 1.63 eV, against a bar of 0.50 and 1.60 for predicting no change"}}, "known_limit": "Against 12 measured cases on GaN and SiC, ten of this method's conduction edges were within about 0.8 eV, as often high as low. MgO's was about 3 eV too low, and that of an oxide of Al and Ti 1.5 eV too high. So a change in the barrier for electrons between insulators was no better than predicting none.", "caveats": ["By our own rule, a cell is partly crystallised if its cations' strongest Bragg peak is over half a perfect crystal's. Glassy ones have 0.15 to 0.4 of it, and some lie between.", "The hybrid's gaps of these glasses can miss those of real films by about 2 eV either way. Silica's is 9.9 eV against a measured 8.9 (Afanas'ev and Stesmans, 2000), and MgO's barriers on GaN are 2.3 eV for holes and 0.1 for electrons, against a measured 1.2 and 2.8 (Supardan and colleagues, 2019)."], "quench_ps": 13.8, "partly_crystallised": false, "density_g_cm3": 5.464, "optical_permittivity_zz": 3.714, "gap_ev": {"r2scan": 4.296, "hse06": 5.377, "dielectric_dependent_pbe0": 6.291, "dielectric_dependent_pbe0_with_vibrations": 6.082}, "cations": {"B": {"anions_around": 3.0, "median_bond_angstrom": 1.374}, "La": {"anions_around": 7.357, "median_bond_angstrom": 2.519}}, "largest_force_left_ev_angstrom": 0.048, "structure_from_learned_potential": {"lattice_angstrom": [[11.442, 0.0, 0.0], [0.0, 11.442, 0.0], [0.0, 0.0, 11.442]], "sites_fractional": [["O", 0.1502, 0.8791, 0.9416], ["La", 0.3769, 0.2066, 0.1784], ["O", 0.5455, 0.6101, 0.0367], ["O", 0.857, 0.6016, 0.2227], ["La", 0.7556, 0.2645, 0.266], ["La", 0.7773, 0.5163, 0.5027], ["O", 0.1632, 0.9565, 0.2818], ["La", 0.426, 0.7112, 0.4674], ["O", 0.7616, 0.3272, 0.6071], ["O", 0.9, 0.1582, 0.1], ["B", 0.9001, 0.8762, 0.5412], ["O", 0.6114, 0.0711, 0.8887], ["La", 0.6694, 0.9194, 0.4314], ["O", 0.9298, 0.3579, 0.1541], ["O", 0.0613, 0.608, 0.2324], ["B", 0.2832, 0.0819, 0.938], ["B", 0.0477, 0.8251, 0.9105], ["La", 0.2707, 0.547, 0.1909], ["O", 0.6348, 0.4546, 0.2198], ["La", 0.122, 0.7112, 0.4302], ["O", 0.8052, 0.833, 0.6013], ["O", 0.6279, 0.8221, 0.7839], ["La", 0.9532, 0.5445, 0.0339], ["B", 0.1272, 0.1956, 0.5293], ["O", 0.6409, 0.1048, 0.6936], ["O", 0.1054, 0.0897, 0.5783], ["O", 0.3807, 0.3485, 0.0258], ["O", 0.5936, 0.4082, 0.4193], ["O", 0.9727, 0.5735, 0.5366], ["La", 0.3487, 0.3752, 0.4424], ["La", 0.5814, 0.2437, 0.5545], ["O", 0.001, 0.2883, 0.9715], ["B", 0.561, 0.4598, 0.3139], ["O", 0.5862, 0.2124, 0.1299], ["O", 0.95, 0.763, 0.3199], ["O", 0.8942, 0.1354, 0.7815], ["O", 0.2342, 0.1105, 0.8233], ["O", 0.8805, 0.9652, 0.4634], ["O", 0.2571, 0.8453, 0.5137], ["La", 0.2865, 0.8807, 0.1425], ["La", 0.4733, 0.9445, 0.7518], ["B", 0.8471, 0.8515, 0.0279], ["B", 0.2847, 0.1646, 0.7171], ["O", 0.217, 0.1289, 0.0269], ["O", 0.3933, 0.5199, 0.6029], ["O", 0.9792, 0.884, 0.8252], ["La", 0.946, 0.6772, 0.7117], ["O", 0.9551, 0.8827, 0.0718], ["La", 0.2392, 0.6698, 0.8704], ["La", 0.6597, 0.6381, 0.8496], ["O", 0.017, 0.4736, 0.7933], ["O", 0.7011, 0.1426, 0.4341], ["O", 0.4527, 0.5135, 0.3099], ["O", 0.6316, 0.2721, 0.8264], ["O", 0.0335, 0.7059, 0.917], ["O", 0.147, 0.6769, 0.6814], ["O", 0.1937, 0.5091, 0.428], ["La", 0.6776, 0.6951, 0.1987], ["B", 0.9542, 0.6604, 0.2589], ["O", 0.514, 0.8083, 0.0863], ["O", 0.4404, 0.2041, 0.3923], ["O", 0.3061, 0.7264, 0.2997], ["B", 0.6275, 0.156, 0.8071], ["O", 0.2523, 0.352, 0.2504], ["O", 0.2636, 0.2784, 0.7015], ["La", 0.5998, 0.0037, 0.0881], ["O", 0.381, 0.0202, 0.9535], ["B", 0.4066, 0.5092, 0.723], ["La", 0.2099, 0.3467, 0.9187], ["O", 0.1621, 0.5117, 0.0164], ["La", 0.5763, 0.3855, 0.0066], ["O", 0.7807, 0.557, 0.7086], ["O", 0.7673, 0.4716, 0.951], ["O", 0.351, 0.6885, 0.0465], ["La", 0.1695, 0.9097, 0.6798], ["O", 0.2066, 0.2124, 0.4423], ["O", 0.509, 0.5206, 0.7814], ["La", 0.8431, 0.3573, 0.794], ["O", 0.3319, 0.8175, 0.7668], ["La", 0.144, 0.4715, 0.6349], ["O", 0.0084, 0.8351, 0.5658], ["O", 0.9499, 0.1698, 0.3426], ["O", 0.6185, 0.715, 0.3955], ["O", 0.4897, 0.9095, 0.518], ["O", 0.0536, 0.2921, 0.5519], ["La", 0.8835, 0.1703, 0.5384], ["La", 0.0497, 0.3574, 0.3366], ["La", 0.7773, 0.9582, 0.7807], ["B", 0.4702, 0.7021, 0.0531], ["O", 0.3037, 0.4926, 0.7887], ["B", 0.944, 0.2681, 0.0765], ["O", 0.35, 0.0923, 0.6486], ["O", 0.8568, 0.3776, 0.3925], ["O", 0.7115, 0.908, 0.2336], ["O", 0.4146, 0.0069, 0.2269], ["La", 0.0066, 0.0716, 0.941], ["La", 0.3216, 0.025, 0.4271], ["O", 0.8054, 0.7384, 0.0175], ["La", 0.9661, 0.9797, 0.2652], ["O", 0.7826, 0.9441, 0.9833]]}, "structure_after_r2scan": {"lattice_angstrom": [[11.67, 0.029, -0.097], [0.029, 11.263, 0.027], [-0.097, 0.027, 11.514]], "sites_fractional": [["O", 0.1442, 0.8781, 0.9398], ["La", 0.3829, 0.2116, 0.1844], ["O", 0.5474, 0.6122, 0.0334], ["O", 0.8621, 0.6064, 0.2127], ["La", 0.7619, 0.27, 0.26], ["La", 0.7802, 0.5212, 0.5002], ["O", 0.165, 0.9585, 0.2806], ["La", 0.4295, 0.7123, 0.4607], ["O", 0.7674, 0.3284, 0.6026], ["O", 0.9078, 0.1559, 0.103], ["B", 0.8996, 0.8773, 0.538], ["O", 0.6039, 0.071, 0.8834], ["La", 0.6684, 0.9209, 0.4255], ["O", 0.9373, 0.3582, 0.1556], ["O", 0.0622, 0.5993, 0.238], ["B", 0.2819, 0.0778, 0.9438], ["B", 0.0443, 0.8225, 0.907], ["La", 0.2704, 0.5462, 0.191], ["O", 0.6336, 0.4579, 0.2193], ["La", 0.1227, 0.7116, 0.4326], ["O", 0.8072, 0.8363, 0.5994], ["O", 0.6255, 0.8212, 0.7807], ["La", 0.9541, 0.5413, 0.0309], ["B", 0.1266, 0.1968, 0.5331], ["O", 0.6351, 0.1033, 0.6899], ["O", 0.1005, 0.0884, 0.5771], ["O", 0.3804, 0.3519, 0.03], ["O", 0.5976, 0.4176, 0.4193], ["O", 0.9739, 0.5727, 0.5355], ["La", 0.3497, 0.3779, 0.4476], ["La", 0.5917, 0.2486, 0.5464], ["O", 0.0052, 0.2879, 0.975], ["B", 0.5615, 0.4625, 0.3119], ["O", 0.588, 0.2137, 0.1272], ["O", 0.9566, 0.7631, 0.3169], ["O", 0.8908, 0.1342, 0.7828], ["O", 0.2271, 0.1107, 0.8332], ["O", 0.8784, 0.9634, 0.4559], ["O", 0.2576, 0.8444, 0.5165], ["La", 0.2893, 0.8858, 0.1424], ["La", 0.4701, 0.9433, 0.7534], ["B", 0.8444, 0.855, 0.0238], ["B", 0.2748, 0.1599, 0.7253], ["O", 0.2224, 0.1231, 0.0358], ["O", 0.3982, 0.5124, 0.6119], ["O", 0.9743, 0.8821, 0.8236], ["La", 0.9465, 0.6766, 0.71], ["O", 0.9505, 0.8817, 0.0712], ["La", 0.2372, 0.6699, 0.8745], ["La", 0.6593, 0.6356, 0.8475], ["O", 0.0145, 0.4712, 0.7929], ["O", 0.7054, 0.1466, 0.4252], ["O", 0.451, 0.5076, 0.3051], ["O", 0.6321, 0.2736, 0.8206], ["O", 0.0316, 0.7021, 0.9155], ["O", 0.1451, 0.679, 0.6856], ["O", 0.197, 0.5112, 0.4378], ["La", 0.6811, 0.6951, 0.1931], ["B", 0.9586, 0.6593, 0.256], ["O", 0.5133, 0.8101, 0.0886], ["O", 0.4404, 0.2047, 0.3992], ["O", 0.307, 0.7279, 0.3002], ["B", 0.6232, 0.1561, 0.8015], ["O", 0.2504, 0.3513, 0.2552], ["O", 0.2558, 0.2758, 0.7085], ["La", 0.5993, 0.0047, 0.0823], ["O", 0.3795, 0.0156, 0.9534], ["B", 0.4072, 0.5037, 0.7319], ["La", 0.2109, 0.3428, 0.9236], ["O", 0.1619, 0.5115, 0.0177], ["La", 0.5723, 0.3855, 0.9996], ["O", 0.7792, 0.5607, 0.7062], ["O", 0.7676, 0.4679, 0.9503], ["O", 0.3542, 0.6875, 0.0481], ["La", 0.169, 0.9078, 0.6807], ["O", 0.2098, 0.2162, 0.4538], ["O", 0.507, 0.5106, 0.7944], ["La", 0.8409, 0.3553, 0.7926], ["O", 0.3314, 0.8166, 0.7733], ["La", 0.1441, 0.4692, 0.6409], ["O", 0.0068, 0.8372, 0.5644], ["O", 0.9556, 0.1724, 0.3432], ["O", 0.6215, 0.7131, 0.3892], ["O", 0.4888, 0.9074, 0.5087], ["O", 0.0529, 0.2943, 0.5524], ["La", 0.8882, 0.1701, 0.5319], ["La", 0.052, 0.3644, 0.341], ["La", 0.7733, 0.9583, 0.7779], ["B", 0.4711, 0.7028, 0.0533], ["O", 0.3041, 0.4915, 0.7934], ["B", 0.9512, 0.2669, 0.0795], ["O", 0.3324, 0.0817, 0.6576], ["O", 0.8575, 0.3826, 0.3877], ["O", 0.7083, 0.9086, 0.2299], ["O", 0.4133, 0.0095, 0.229], ["La", 0.0032, 0.0689, 0.9406], ["La", 0.3183, 0.0252, 0.4282], ["O", 0.8002, 0.742, 0.0086], ["La", 0.9707, 0.9805, 0.264], ["O", 0.7835, 0.9525, 0.9803]]}, "run_times": ["r²SCAN and HSE06 on the channel's crystal in our DFT code (4 atoms): 11 s on 16 vCPUs (Intel Xeon).", "melt, quench and vibrations of the glass with PET-MAD, 6 runs (100 atoms): 1,218 to 2,133 s each on 4 vCPUs (AMD EPYC, Intel Xeon).", "r²SCAN relaxation of the glass in our DFT code, 6 runs (100 atoms): 133 to 934 s each on 16 vCPUs (AMD EPYC, Intel Xeon).", "levels of the glass in our DFT code, once with HSE06 and twice with dielectric-dependent PBE0, 6 runs (100 atoms): 219 to 405 s each on 16 vCPUs (AMD EPYC, Intel Xeon).", "melt and quench of the insulator on the channel with PET-MAD, 10 runs (277 atoms): 961 to 1,580 s each on 16 vCPUs (AMD EPYC, Intel Xeon).", "r²SCAN relaxation of the stack in our DFT code, 10 runs (367 atoms): 563 to 1,688 s each on 16 vCPUs (Intel Xeon)."]}